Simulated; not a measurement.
{"formula": "PuOF", "space_group": "P4/nmm", "property": "Bader charges", "method": {"name": "r²SCAN+U (U = 1 eV on Pu), with Bader's analysis of the density", "program": "our DFT code", "known_error": "In our tests on over 100 crystals, our DFT code's and VASP's mean charges of an element differed by 0.01 e in the median, and by about 0.3 e at most, in perchlorates, where our DFT code's match a calculation with all the electrons."}, "notes": ["A Bader charge is not an oxidation state: in a salt it's usually smaller, and in an alloy it also counts how the atoms share the space.", "Our own script averages the atoms' charges, and gives any maximum of the density on a bond between two like atoms of a non-metal or metalloid to those atoms.", "The values leave out spin–orbit coupling.", "The remaining notes are on the crystal's structure and ground state.", "An order of f orbitals can distort a crystal far more here than it really does.", "r²SCAN+U can choose the wrong magnetic order, or give one to a crystal that really has none."], "caution": "The crystal's structure or ground state is in some doubt; see the notes after the results.", "structure": {"origin_choice": 2, "cell": {"a": 3.986, "c": 5.729}, "sites": [["Pu", "2c", 0.25, 0.25, 0.2157], ["O", "2a", 0.75, 0.25, 0], ["F", "2b", 0.75, 0.25, 0.5]], "relaxed_in": "r²SCAN+U (U = 1 eV on Pu)", "starting_structure": "a calculated one from the Materials Project"}, "values": {"mean_charges_e": {"Pu": 2.18, "O": -1.35, "F": -0.83}, "mean_basin_volumes_Å3": {"Pu": 18.2, "O": 13.6, "F": 13.7}}, "ground_state": {"method": "r²SCAN+U", "program": "our DFT code", "energy_above_hull_meV_per_atom": 0, "magnetic_order": "antiferromagnetic"}, "notes_on_the_results": {"notes": ["The remaining notes are on the crystal's structure and ground state.", "The ground state's moments on plutonium are the spins alone, without the orbital moments that spin–orbit coupling brings. The real moments on plutonium, and their order, may be quite different, or they may vanish.", "An order of the f orbitals strains the crystal by up to 1.6% and shifts atoms by up to 0.05 Å, which is averaged out in the structure that is given."]}, "run_times": {"this_property": ["Our DFT code, r²SCAN+U single point with Bader charges (6 atoms, 420 k-points, spin-polarised): 83 s on 4 vCPUs (AMD EPYC)."]}}